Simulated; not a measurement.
{"material": "R32 Ni₃Se₂(10-11) on I4₁md NbP(001)", "family": "joints between two conductors", "design": {"substrate": "NbP", "film": "Ni3Se2", "fit": 1}, "method": "One abrupt interface between two stoichiometric slabs in vacuum, at 0 K, with the film strained to the substrate. Indices are on the axes of each space group's standard setting. Each crystal was relaxed beforehand in r²SCAN+rVV10 in VASP. The learned potential PET-MAD ranked its faces and endings, and with D3 chose the arrangement, and but for magnetic metals and some other magnets set the film's thinning and inner displacements and each slab's far face, which DFT holds as they are. On earlier builds of our DFT code (PAW, 480 eV, dipole correction), r²SCAN+rVV10 first relaxed up to 6 Å on each side of the interface, and the same atoms of each slab alone, for up to three pairs of endings. The reported pair is the one that then had the highest work of separation less the cost of its two cuts, which is the potential's less what the bare slabs gain in DFT. The (001) of NbP is cut with its metal outermost. Wherever its bare slab's outer plane isn't yet wholly of P, the method starts that slab again with its outer bilayer slid and turned over, so that each Nb lies over an atom of P in the next bilayer, and each P over one of Nb. The film is then joined to the substrate again. PET-MAD, with D3, tries 48 placings of the two relaxed slabs as rigid bodies, and r²SCAN+rVV10 relaxes the best. That cell ends 0.35 J/m² above the first, so the first is reported. In the reported joined cell, NbP's outer plane is still wholly of Nb. The other bare slab is the search's own, and may not be its lowest.", "check_against_measurements": {"summary": "The works were compared with published values for 30 pairs. The 6 pairs of solid elements, whose values rest on estimated surface energies, were 0.27 J/m² off (root mean square), but the 24 of a metal on a carbide, nitride or boride, mostly measured as liquid drops and then raised by 28% (the median by which the solid metals' calculated surface energies exceed their liquids' measured surface tensions), were 1.3 J/m² too high on average, and their differences hardly beat predicting none (1.15 against 1.26 J/m²). The work functions of 41 faces, nearly all of elements, were 0.31 eV off, and 0.11 eV too low on average. Works between other compounds, and the distance, are unchecked. About a fifth of the library was added after this comparison: most of its magnets, ordered alloys and semimetals, every crystal of over 24 atoms, and those with Pr, Nd or a noble gas.", "properties": {"work of separation": {"bar": "missed, with an error in a change of 1.18 J/m², against a bar of 0.45 and 1.44 for predicting no change", "least_change_taken_as_resolved": "1.45 J/m²"}, "contact potential": {"bar": "missed, with an error in a change of 0.41 eV, against a bar of 0.30 and 0.82 for predicting no change", "least_change_taken_as_resolved": "0.45 eV"}}}, "warnings": ["Nothing tests how far the two crystals would react in time, or whether this interface could be grown. Other faces, endings or oxygen contents can give very different values."], "caution": "Some of these results are doubtful; see the notes after them.", "substrate": {"formula": "NbP", "space_group": "I4_1md", "lattice_lengths_A": [3.334, 3.334, 11.399], "face": "(001)", "cells_in_the_ending": 1, "outer_planes_before_relaxing": "Nb, P at 0.9 Å, Nb at 2.8 Å", "on_the_relaxed_bare_face": "each element's outermost atom lies at a depth of 0.0 Å for P and 0.9 Å for Nb", "bare_work_function_eV": 4.58}, "film": {"formula": "Ni3Se2", "space_group": "R32", "lattice_lengths_A": [5.96, 5.96, 7.173], "face": "(10-11)", "cells_in_the_ending": 1, "outer_planes_before_relaxing": "NiSe, Ni at 1.1 Å, NiSe at 2.1 Å", "on_the_relaxed_bare_face": "each element's outermost atom lies at a depth of 0.0 Å for Se and 0.3 Å for Ni", "note": "The lattice lengths are the unstrained crystal's, and the bare levels the strained film's.", "bare_work_function_eV": 4.64}, "fit": "5 cells of Ni₃Se₂(10-11) on 8 of NbP(001), with [2-31-1] along [1-10], in 88.9 Å² and 155 atoms; the film is strained by +1.2% and +0.1% in the plane and −0.5% along its normal", "values": {"work_of_separation_J_per_m2": 1.43, "shortest_distance_across_A": 2.45, "contact_potential_eV": 0.06}, "standard_errors": {}, "definitions": {"work_of_separation_J_per_m2": "The energy to part the interface into two relaxed slabs, with the film still strained.", "shortest_distance_across_A": "The shortest distance between an atom of the substrate and one of the film.", "contact_potential_eV": "The film's work function less the substrate's, on the bare faces that join."}, "search": ["the learned potential PET-MAD, with D3's dispersion, relaxed 32 placings, and has a work of separation of 3.08 J/m² for this one, against its own bare slabs", "NbP ends, before relaxing and in one cell of its face, in Nb, P at 0.9 Å, Nb at 2.8 Å", "Ni₃Se₂ ends, before relaxing and in one cell of its face, in NiSe, Ni at 1.1 Å, NiSe at 2.1 Å", "Ni₃Se₂ is chiral, and the search may have laid it in either hand"], "other_endings": [], "bonding": "shortest distance across 2.45 Å (Ni–Nb, the film's atom first); contacts within 1.17 times their covalent radii and 0.7 Å of both atoms' shortest: Ni–Nb 15.7 per nm² at 2.45–3.22 Å, Se–Nb 10.1 per nm² at 2.47–2.99 Å, Ni–P 1.1 per nm² at 2.55 Å", "structure": {"cell_A": [[6.669, 6.669, 0.0], [-6.669, 6.669, 0.0], [0.0, 0.0, 38.4]], "symbols": "P Nb P Nb P Nb P Nb P Nb P Nb P Nb P Nb P Nb P Nb P Nb P Nb P Nb P Nb P Nb P Nb P Nb P Nb P Nb P Nb P Nb P Nb P Nb P Nb P Nb P Nb P Nb P Nb P Nb P Nb P Nb P Nb P Nb P Nb P Nb P Nb P Nb P Nb P Nb P Nb Se Ni Ni Ni Se Se Ni Ni Ni Se Se Ni Ni Ni Se Se Ni Ni Ni Se Se Ni Ni Ni Se Se Ni Ni Ni Se Se Ni Ni Ni Se Se Ni Ni Ni Se Se Ni Ni Ni Se Se Ni Ni Ni Se Se Ni Ni Ni Se Se Ni Ni Ni Se Se Ni Ni Ni Se Se Ni Ni Ni Se Se Ni Ni Ni Se", "substrate_atoms": 80, "positions_from_the_learned_potential_A": [[-1.67, 4.99, 6.76], [0.0, 6.66, 7.64], [-3.33, 4.99, 9.58], [-1.67, 6.66, 10.54], [-3.33, 3.33, 12.44], [-1.67, 5.0, 13.38], [-1.68, 3.33, 15.29], [-0.02, 4.99, 16.24], [-1.64, 5.0, 18.22], [0.04, 6.64, 19.11], [-1.67, 8.33, 6.76], [0.0, 9.99, 7.64], [-3.33, 8.33, 9.58], [-1.67, 10.0, 10.54], [-3.33, 6.67, 12.44], [-1.67, 8.34, 13.38], [-1.67, 6.67, 15.28], [-0.01, 8.33, 16.22], [-1.68, 8.31, 18.12], [-0.0, 10.02, 18.93], [-5.0, 8.33, 6.76], [-3.33, 9.99, 7.64], [0.0, 1.66, 9.58], [1.67, 3.33, 10.54], [0.0, 0.0, 12.44], [1.67, 1.67, 13.38], [-5.0, 6.67, 15.27], [-3.33, 8.34, 16.22], [-4.99, 8.34, 18.11], [-3.34, 9.99, 19.04], [1.67, 4.99, 6.76], [3.34, 6.66, 7.64], [0.0, 4.99, 9.58], [1.67, 6.66, 10.54], [0.0, 3.33, 12.44], [1.67, 5.0, 13.38], [1.65, 3.33, 15.28], [3.32, 4.99, 16.19], [1.65, 4.98, 18.09], [3.33, 6.62, 18.91], [1.67, 8.33, 6.76], [3.34, 9.99, 7.64], [0.0, 8.33, 9.58], [1.67, 10.0, 10.54], [0.0, 6.67, 12.44], [1.67, 8.34, 13.38], [1.65, 6.66, 15.28], [3.32, 8.33, 16.22], [1.64, 8.31, 18.12], [3.25, 10.05, 18.91], [1.67, 11.66, 6.76], [-3.33, 6.66, 7.64], [0.0, 11.66, 9.58], [-5.0, 6.66, 10.54], [0.0, 10.0, 12.44], [1.67, 11.67, 13.38], [1.67, 10.01, 15.29], [-3.32, 5.02, 16.24], [-5.02, 5.05, 18.1], [-3.32, 6.68, 19.01], [-1.67, 11.66, 6.76], [0.0, 13.33, 7.64], [3.34, 4.99, 9.58], [5.0, 6.66, 10.54], [3.33, 3.33, 12.44], [5.0, 5.0, 13.38], [-1.67, 10.0, 15.27], [-0.0, 11.68, 16.19], [-1.69, 11.64, 18.07], [6.65, 6.68, 18.97], [5.0, 8.33, 6.76], [0.0, 3.33, 7.64], [3.34, 8.33, 9.58], [-1.67, 3.33, 10.54], [3.33, 6.67, 12.44], [5.0, 8.34, 13.38], [4.99, 6.67, 15.28], [-0.01, 1.67, 16.24], [4.98, 8.35, 18.15], [0.01, 3.31, 19.05], [0.92, 11.19, 31.64], [3.79, 5.46, 31.33], [-1.1, 10.56, 30.5], [-0.15, 1.01, 29.41], [4.93, 5.93, 29.39], [0.79, 11.35, 27.37], [3.83, 5.67, 27.35], [-1.18, 10.65, 26.31], [-0.17, 0.98, 25.31], [4.86, 5.97, 25.24], [0.72, 11.32, 23.17], [3.8, 5.61, 23.19], [-1.25, 10.65, 21.74], [1.27, 10.29, 21.11], [4.81, 6.1, 21.02], [-0.41, 1.86, 31.64], [2.46, 9.47, 31.33], [4.23, 7.9, 30.5], [-1.49, 5.01, 29.41], [-3.07, 3.26, 29.39], [-0.54, 2.01, 27.37], [2.5, 9.67, 27.35], [4.15, 7.98, 26.31], [-1.51, 5.01, 25.27], [-3.14, 3.32, 25.27], [-0.56, 2.06, 23.31], [2.42, 9.65, 23.3], [4.08, 7.92, 22.28], [-0.28, 1.16, 21.2], [-3.05, 3.27, 21.35], [-3.08, 9.86, 31.64], [-0.21, 4.13, 31.33], [1.56, 2.56, 30.5], [2.52, 6.35, 29.41], [0.93, 4.59, 29.39], [-3.21, 10.02, 27.37], [-0.17, 4.33, 27.35], [1.48, 2.65, 26.31], [2.49, 6.3, 25.3], [0.84, 4.64, 25.24], [-3.21, 9.98, 23.11], [-0.25, 4.36, 23.15], [1.51, 2.67, 21.92], [-2.85, 8.7, 21.07], [0.76, 4.66, 21.08], [2.25, 7.19, 31.64], [-1.54, 8.13, 31.33], [0.23, 6.56, 30.5], [1.18, 10.35, 29.41], [-0.41, 8.59, 29.39], [2.12, 7.35, 27.37], [-1.5, 8.34, 27.35], [0.15, 6.65, 26.31], [1.13, 10.35, 25.29], [-0.48, 8.66, 25.25], [2.03, 7.32, 23.28], [-1.52, 8.35, 23.2], [0.03, 6.63, 22.07], [2.35, 6.26, 21.19], [-0.41, 8.59, 21.05], [-1.75, 5.86, 31.64], [-5.55, 6.8, 31.33], [-3.77, 5.23, 30.5], [-2.82, 9.01, 29.41], [-4.41, 7.26, 29.39], [-1.88, 6.02, 27.37], [-5.51, 7.0, 27.35], [-3.85, 5.31, 26.31], [-2.85, 9.01, 25.27], [-4.47, 7.31, 25.25], [-1.94, 6.05, 23.19], [-5.55, 6.98, 23.23], [-3.85, 5.34, 22.07], [-1.64, 5.03, 20.71], [-4.73, 7.22, 21.06]], "relaxed_positions_A": [[-1.67, 4.99, 6.76], [0.0, 6.66, 7.64], [-3.33, 4.99, 9.58], [-1.67, 6.66, 10.54], [-3.33, 3.33, 12.44], [-1.67, 5.0, 13.38], [-1.67, 3.34, 15.29], [-0.0, 5.0, 16.24], [-1.64, 5.02, 18.21], [0.06, 6.64, 19.13], [-1.67, 8.33, 6.76], [0.0, 9.99, 7.64], [-3.33, 8.33, 9.58], [-1.67, 10.0, 10.54], [-3.33, 6.67, 12.44], [-1.67, 8.34, 13.38], [-1.66, 6.66, 15.28], [0.0, 8.34, 16.23], [-1.67, 8.31, 18.12], [0.02, 10.02, 18.97], [-5.0, 8.33, 6.76], [-3.33, 9.99, 7.64], [0.0, 1.66, 9.58], [1.67, 3.33, 10.54], [0.0, 0.0, 12.44], [1.67, 1.67, 13.38], [-4.99, 6.67, 15.27], [-3.33, 8.33, 16.24], [-5.0, 8.34, 18.14], [-3.32, 10.0, 19.07], [1.67, 4.99, 6.76], [3.34, 6.66, 7.64], [0.0, 4.99, 9.58], [1.67, 6.66, 10.54], [0.0, 3.33, 12.44], [1.67, 5.0, 13.38], [1.65, 3.33, 15.28], [3.33, 4.99, 16.2], [1.68, 4.98, 18.11], [3.35, 6.63, 18.95], [1.67, 8.33, 6.76], [3.34, 9.99, 7.64], [0.0, 8.33, 9.58], [1.67, 10.0, 10.54], [0.0, 6.67, 12.44], [1.67, 8.34, 13.38], [1.66, 6.66, 15.28], [3.33, 8.34, 16.22], [1.67, 8.31, 18.14], [3.27, 10.07, 18.97], [1.67, 11.66, 6.76], [-3.33, 6.66, 7.64], [0.0, 11.66, 9.58], [-5.0, 6.66, 10.54], [0.0, 10.0, 12.44], [1.67, 11.67, 13.38], [1.68, 10.01, 15.28], [-3.32, 5.02, 16.23], [-5.02, 5.06, 18.12], [-3.3, 6.68, 19.09], [-1.67, 11.66, 6.76], [0.0, 13.33, 7.64], [3.34, 4.99, 9.58], [5.0, 6.66, 10.54], [3.33, 3.33, 12.44], [5.0, 5.0, 13.38], [-1.66, 9.99, 15.27], [0.0, 11.68, 16.19], [-1.67, 11.63, 18.08], [6.63, 6.66, 19.04], [5.0, 8.33, 6.76], [0.0, 3.33, 7.64], [3.34, 8.33, 9.58], [-1.67, 3.33, 10.54], [3.33, 6.67, 12.44], [5.0, 8.34, 13.38], [4.99, 6.67, 15.28], [-0.0, 1.66, 16.24], [4.98, 8.37, 18.16], [-0.0, 3.33, 19.08], [0.93, 11.16, 31.72], [3.8, 5.43, 31.41], [-1.09, 10.53, 30.58], [-0.14, 0.98, 29.5], [4.94, 5.89, 29.48], [0.8, 11.32, 27.46], [3.84, 5.63, 27.43], [-1.18, 10.61, 26.4], [-0.16, 0.96, 25.39], [4.86, 5.94, 25.32], [0.72, 11.31, 23.26], [3.77, 5.61, 23.26], [-1.26, 10.64, 21.86], [1.26, 10.33, 21.17], [4.81, 6.09, 21.1], [-0.41, 1.82, 31.72], [2.47, 9.43, 31.41], [4.24, 7.86, 30.58], [-1.48, 4.98, 29.5], [-3.06, 3.22, 29.48], [-0.54, 1.98, 27.46], [2.5, 9.63, 27.43], [4.16, 7.95, 26.4], [-1.5, 4.99, 25.35], [-3.14, 3.3, 25.36], [-0.57, 2.04, 23.38], [2.41, 9.63, 23.36], [4.08, 7.91, 22.33], [-0.26, 1.17, 21.26], [-3.08, 3.25, 21.41], [-3.07, 9.83, 31.72], [-0.2, 4.1, 31.41], [1.57, 2.53, 30.58], [2.52, 6.31, 29.5], [0.94, 4.56, 29.48], [-3.2, 9.98, 27.46], [-0.16, 4.3, 27.43], [1.49, 2.61, 26.4], [2.5, 6.28, 25.38], [0.85, 4.62, 25.32], [-3.2, 9.97, 23.23], [-0.25, 4.34, 23.22], [1.49, 2.69, 22.09], [-2.86, 8.75, 21.13], [0.77, 4.66, 21.15], [2.26, 7.16, 31.72], [-1.54, 8.1, 31.41], [0.24, 6.53, 30.58], [1.19, 10.31, 29.5], [-0.4, 8.56, 29.48], [2.13, 7.31, 27.46], [-1.5, 8.3, 27.43], [0.16, 6.61, 26.4], [1.15, 10.32, 25.37], [-0.47, 8.63, 25.34], [2.03, 7.3, 23.35], [-1.52, 8.34, 23.26], [0.04, 6.62, 22.12], [2.36, 6.3, 21.23], [-0.45, 8.6, 21.12], [-1.74, 5.82, 31.72], [-5.54, 6.76, 31.41], [-3.76, 5.2, 30.58], [-2.81, 8.98, 29.5], [-4.4, 7.23, 29.48], [-1.87, 5.98, 27.46], [-5.5, 6.97, 27.43], [-3.84, 5.28, 26.4], [-2.83, 8.98, 25.35], [-4.47, 7.29, 25.34], [-1.92, 6.03, 23.28], [-5.57, 6.97, 23.31], [-3.87, 5.33, 22.18], [-1.71, 5.0, 20.75], [-4.7, 7.26, 21.18]], "largest_force_eV_per_A": 0.052}, "notes_on_the_results": {"warnings": ["Alone, the slab of NbP has rearranged, moving an atom of Nb by 2.0 Å. Its bare levels are that slab's, and the work is measured against it.", "The new slab is one more start, and not a search of the face's reconstructions, and the second joined cell is one more placing. A lower joined cell would have a higher work, and could have another line-up and dipole. The comparison with measurements had each search's own bare slabs and joined cell, so it doesn't test a work that is found this way."]}, "run_times": ["structure search with the learned potential PET-MAD and D3 (155 atoms): 119 s on 16 vCPUs (Intel Xeon).", "r²SCAN+rVV10 relaxation of a slab in our DFT code, 3 runs (75 to 155 atoms): 87 to 867 s each on 16 vCPUs (Intel Xeon).", "r²SCAN+rVV10 single point of a slab in our DFT code, 3 runs (75 to 155 atoms): 91 to 432 s each on 16 vCPUs (Intel Xeon).", "r²SCAN+rVV10 single point of a slab in our DFT code, 4 runs (80 to 155 atoms): 42 to 277 s each on 16 vCPUs (AMD EPYC).", "r²SCAN+rVV10 single point of a slab in our DFT code (75 atoms): 215 s on 8 vCPUs (Intel Xeon).", "r²SCAN+rVV10 relaxation of a slab in our DFT code (80 atoms): 410 s on 8 vCPUs (Intel Xeon).", "search of a film's placings with the learned potential PET-MAD and D3 (155 atoms): 52 s on 16 vCPUs (Intel Xeon).", "r²SCAN+rVV10 relaxation of a slab in our DFT code (155 atoms): 522 s on 16 vCPUs (AMD EPYC)."]}